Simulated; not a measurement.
{"formula": "AgHg2InTe4", "space_group": "I-42m", "property": "lattice thermal conductivity", "of": {"temperature_K": 600}, "method": {"name": "the phonons' Boltzmann equation with three-phonon, four-phonon and isotope scattering but none by electrons, and wave-like tunnelling between branches, on forces from r²SCAN+rVV10", "program": "The DFT code, phono3py 4.13 and FourPhonon 1.3, with our own scripts for the force constants", "known_error": "In our tests near 300 K, some in PBEsol, crystals that were too anharmonic for this method or had imaginary modes came out at 0.3 to 4 times the measured value."}, "notes": ["The crystal is taken as perfectly ordered, and any mixing of its elements on one kind of site, as in a solid solution, would usually lower the conductivity, and greatly if their masses differ widely.", "The supercells' electrons are smeared by 0.2 eV, which weakens any anomaly that comes from the Fermi surface.", "Wavevectors q are in the reciprocal axes of the conventional cell.", "The values leave out spin–orbit coupling.", "The remaining notes are on the crystal's structure and ground state.", "r²SCAN+rVV10 puts Cu's and Ag's filled d levels too high, so such a compound's gap is typically 0.6 to 1.1 eV too narrow, and can close."], "caution": "Some of these results are doubtful; see the notes after them.", "structure": {"cell": {"a": 6.5, "c": 12.903}, "sites": [["Ag", "2a", 0, 0, 0], ["Hg", "4d", 0, 0.5, 0.25], ["In", "2b", 0, 0, 0.5], ["Te", "8i", 0.2475, 0.2475, 0.1223]], "relaxed_in": "r²SCAN+rVV10", "starting_structure": "a calculated one, made by putting other elements into a structure from the Materials Project or the Crystallography Open Database and relaxing it with the learned potential PET-OMat"}, "values": {"conductivity_W_per_m_K": null}, "ground_state": {"method": "r²SCAN+rVV10", "program": "dft", "energy_above_hull_meV_per_atom": 1, "magnetic_order": "none"}, "notes_on_the_results": {"notes": ["The conductivity isn't settled, since in displacements as large as thermal motion's at 600 K the cubic forces are 36.6% of the harmonic ones, and we trust force constants of the lattice at rest only up to 30%. The fitted force constants give no imaginary phonon.", "Its phonons' widths are on average 16.1% of their frequencies, counting none as over 100%, where we trust this perturbation theory only up to 8%. Without four-phonon scattering, whose calculated rates are unsure once they are so high, the mean width would be 6.7%. The solution itself came to 0.31 W/(m K), as a mean over directions. That and the figures below may be far off, and count as no values. In our tests, crystals that were too anharmonic mostly came out at 0.4 to 0.9 times their measured conductivities, but CuI at 4 times. The force constants were fitted to the forces in 140 randomly displaced supercells, without the long-range forces of Born charges, which need a gap.", "By direction, the solution came to 0.32 W/(m K) in the plane of a and b, and 0.29 along c.", "In r²SCAN+rVV10 the crystal has no gap, or one of under 0.1 eV. Heat that electrons carry, which is most of a good metal's, is left out, and so is their scattering of phonons. In our test, InAs, InSb and black phosphorus, whose calculated gaps are under 0.1 eV, came within 13% of their measured conductivities. Cu, TiC and θ-TaN came within 15% of the lattice's part in published calculations that have that scattering, but W was 4 times as high. Al was about 2 to 3.5 times as high as published even without it. TiN, HfN, TaC and NbC, which were checked for their high values, were 4 to 9 times as high as published lattice parts.", "The heat capacity is 1.21 MJ/(m³ K). In displacements as large as classical thermal motion's, the cubic forces are 37% of the harmonic ones. The strongest bonds set that figure, which says little of a loosely held atom. Over all the modes, most of which carry little heat, the phonons' widths are on average 16.1% of their frequencies, and would be 6.7% without four-phonon scattering. Four-phonon collisions make 54% of the scattering of those that carry the heat.", "Half of the heat is carried by phonons below 20 cm⁻¹, and nine tenths below 75, in a spectrum that reaches 172 and whose widest gap runs from 100 to 120. Half is carried by free paths of over 3.2 nm, in modes that hold 1.2% of the heat capacity. Half is carried by phonons that are faster than 1.4 km/s, and half by those that live longer than 2.3 ps. These medians follow whichever modes still carry the heat, so more scattering can raise them.", "By frequency, in steps of 10 cm⁻¹ from zero, the shares of the heat are 25, 26, 9, 6, 4, 9, 8, 7 and 5%, with 2% above 90. By branch, counted from the lowest at each wavevector, the first 6 carry 28, 21, 6, 1, 2 and 3%, and the other 18 together 39%.", "These are the 8 modes with the largest shares of the heat on this mesh of 1,210 wavevectors, each with its number of equivalent wavevectors, its frequency, speed and lifetime, and their joint share: branch 1 at q = (1/11, 0, 0), ×4, 7 cm⁻¹, 1.5 km/s, 54 ps, 5.7%; branch 1 at q = (1/11, 0, 1/5), ×8, 7 cm⁻¹, 0.98 km/s, 52 ps, 4.2%; branch 2 at q = (1/11, 0, 0), ×4, 8 cm⁻¹, 1.5 km/s, 40 ps, 4.1%; branch 2 at q = (1/11, 0, 1/5), ×8, 11 cm⁻¹, 1.4 km/s, 17 ps, 2.8%; branch 1 at q = (1/11, 1/11, 1/5), ×8, 9 cm⁻¹, 1.1 km/s, 32 ps, 2.8%; branch 2 at q = (0, 0, 1/5), ×2, 8 cm⁻¹, 1.5 km/s, 43 ps, 2.4%; branch 1 at q = (0, 0, 1/5), ×2, 8 cm⁻¹, 1.5 km/s, 43 ps, 2.4%; branch 2 at q = (1/11, 1/11, 0), ×4, 10 cm⁻¹, 1.5 km/s, 26 ps, 2.4%. The modes nearest Γ also stand for the longer waves that the mesh misses, so their shares, and those of the lowest frequencies, depend on the mesh. The four-phonon rates are sampled at random, so the lifetime and share of a mode that is scattered mostly that way can be far off.", "It would be 157% higher without four-phonon scattering, the same with one isotope of each element, and the same by relaxation times, which treat every collision as resisting the flow. The rise without four-phonon scattering is more than those collisions' share suggests, partly since it rests on modes with little other scattering, which are sampled coarsely. Tunnelling between modes gives 38% of it, or 0.12 W/(m K), which is left out of the shares of the heat above. Our own correction for the longest sound waves, which phono3py's mesh samples poorly, gives 8% of the conductivity. In grains of 100 nm, whose walls scatter every phonon, it is 0.28 W/(m K), or 90% as much. Of the heat in those grains, tunnelling aside, half is carried below 26 cm⁻¹ and nine tenths below 76, and the lowest three branches carry 48%. With the bulk crystal's tunnelling, the conductivity within such a grain is 0.30 W/(m K) along a, 0.30 along b and 0.25 along c. Tunnelling isn't calculated again for the mean values without four-phonon scattering, with one isotope of each element and in grains, but is held at 0.12 W/(m K).", "By the fitted force constants, the lowest optical mode at Γ is 19 cm⁻¹, moving the atoms mostly perpendicular to c, with 38% of its kinetic energy on Hg, 32% on Te and 25% on Ag; and the lowest mode of the waves that double the cell, at the zone-boundary point q = (0, 0, 1), is 12 cm⁻¹, with 77% of its kinetic energy on Hg and 23% on Te. Under 40 cm⁻¹ the fit can be off by tens of cm⁻¹, and can hide a weak instability.", "At 600 K its phonons are strongly damped. Heat then also shifts their frequencies, which is left out, and can change the value by a third or more.", "A separate calculation of its harmonic spectrum, by frozen waves, found no imaginary mode at its own wavevectors."]}, "run_times": {"this_property": ["Drawing of randomly displaced supercells: 1 s on 4 vCPUs (AMD EPYC).", "r²SCAN+rVV10 single point, 144 runs: from 11 s (24 atoms, 18 k-points) to 80 s (40 atoms, 60 k-points) on 16 vCPUs, summing to 63 min.", "phono3py and FourPhonon, phonon Boltzmann transport with three-phonon scattering and randomly sampled four-phonon processes, after a fit of force constants to given forces (8 atoms, 1,210 three-phonon q-points): 2.6 min on 16 vCPUs (AMD EPYC).", "Together these used 18 vCPU-hours."]}}